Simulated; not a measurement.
{"formula": "C26H31NO4", "space_group": "P1", "property": "orbital make-up of the electronic states", "method": {"name": "r²SCAN+rVV10, with Löwdin's projections of the states", "program": "our DFT code", "known_error": "In our tests on 61 crystals, our DFT code and VASP agreed within 0.05 eV on a centre and 1 point on a share nine times in ten, but another choice of orbitals often changes a share by 10 to 60% of itself, and typically moves a centre by 0.1 eV, or by 0.3 for an early metal's d and 0.7 for a metal's p."}, "notes": ["Our DFT code projects the states on free atoms' orbitals, made orthogonal by Löwdin's method, and our own script averages over energy, so counts and shares are approximate.", "A shell's centre is the mean energy of the middle 80% of its filled states, over all its element's atoms, and its marks are the means around their 10% and 90% points. Its count includes its share of the bonds, so a formally empty shell has one too.", "What a shell has below the lowest energy that is counted, as in the 2s bands of N, O and F, is left out, so its count can be short.", "Energies are from the valence-band top, and states are counted down to −12 eV. A shell may have gaps between its marks, so its centre is a mean and needn't be a level. Weight in a distant band can pull a mark far out, and the centre too.", "The shares of the highest filled and the lowest empty state are means over any states that are degenerate with them. Those within 0.3 eV can differ, since a flatter band nearby can outweigh that state.", "The rest of the states lies in shells that aren't named, such as most elements' outer s, or in no orbital, as between the atoms.", "The remaining notes are on the crystal's structure and ground state.", "In a crystal of molecules, the gap in r²SCAN+rVV10 was typically 35 to 45% narrower than by G₀W₀ in our tests."], "structure": {"cell": {"a": 7.494, "b": 8.34, "c": 9.855, "alpha": 80.06, "beta": 67.92, "gamma": 65.34}, "sites": [["C", "1a", 0, 0, 0], ["C", "1a", 0.0083, 0.1731, 0.1854], ["C", "1a", 0.0093, 0.0131, 0.8398], ["C", "1a", 0.1167, 0.7803, 0.5399], ["C", "1a", 0.1459, 0.6219, 0.6182], ["C", "1a", 0.1847, 0.8286, 0.0082], ["C", "1a", 0.2189, -0.0036, 0.7302], ["C", "1a", 0.2234, 0.9571, 0.3127], ["C", "1a", 0.2428, 0.7852, 0.3942], ["C", "1a", 0.3012, 0.4658, 0.5512], ["C", "1a", 0.3948, 0.9108, 0.7613], ["C", "1a", 0.395, 0.6278, 0.3271], ["C", "1a", 0.3985, 0.8262, 0.9076], ["C", "1a", 0.4248, 0.4683, 0.4053], ["C", "1a", 0.4577, 0.3243, 0.8877], ["C", "1a", 0.6108, 0.9451, 0.5206], ["C", "1a", 0.6085, 0.1487, 0.066], ["C", "1a", 0.7875, 0.9877, 0.0936], ["C", "1a", 0.836, 0.1806, 0.8152], ["C", "1a", 0.8803, 0.337, 0.8342], ["C", "1a", 0.8971, 0.4839, 0.026], ["C", "1a", 0.8921, 0.4941, 0.4457], ["C", "1a", 0.9211, 0.488, 0.158], ["C", "1a", 0.9277, 0.3278, 0.9717], ["C", "1a", 0.9697, 0.3335, 0.2411], ["C", "1a", 0.9929, 0.1676, 0.0487], ["H", "1a", 0.0487, 0.6197, 0.7317], ["H", "1a", 0.1609, 0.7231, 0.9735], ["H", "1a", 0.1873, 0.7951, 0.1193], ["H", "1a", 0.2134, 0.0541, 0.3799], ["H", "1a", 0.2233, 0.0496, 0.6209], ["H", "1a", 0.3246, 0.3425, 0.6133], ["H", "1a", 0.3563, 0.9369, 0.2115], ["H", "1a", 0.3169, 0.2955, 0.9355], ["H", "1a", 0.428, 0.4442, 0.9393], ["H", "1a", 0.4933, 0.6309, 0.2139], ["H", "1a", 0.4865, 0.3517, 0.7707], ["H", "1a", 0.4603, 0.1333, 0.1227], ["H", "1a", 0.5052, 0.687, 0.8869], ["H", "1a", 0.5338, 0.0889, 0.5162], ["H", "1a", 0.5489, 0.9768, 0.9123], ["H", "1a", 0.5467, 0.3474, 0.3524], ["H", "1a", 0.5414, 0.8868, 0.4729], ["H", "1a", 0.5944, 0.268, 0.1099], ["H", "1a", 0.7766, 0.9064, 0.4597], ["H", "1a", 0.7519, 0.4621, 0.8295], ["H", "1a", 0.7338, 0.5737, 0.4449], ["H", "1a", 0.7692, 0.9775, 0.2098], ["H", "1a", 0.7828, 0.869, 0.0646], ["H", "1a", 0.8392, 0.185, 0.7023], ["H", "1a", 0.8421, 0.6075, 0.9677], ["H", "1a", 0.8899, 0.4646, 0.5579], ["H", "1a", 0.8899, 0.6124, 0.1994], ["H", "1a", 0.9742, 0.9021, 0.8266], ["H", "1a", 1.0146, 0.3394, 0.7385], ["H", "1a", 0.9963, 0.9019, 0.5921], ["H", "1a", 0.9943, 0.5658, 0.3905], ["O", "1a", 0.0353, 0.0249, 0.2745], ["O", "1a", 0.4794, 0.9015, 0.9781], ["O", "1a", 0.5921, 0.8826, 0.6669], ["O", "1a", 0.9697, 0.3281, 0.3799], ["N", "1a", 0.634, 0.173, 0.9097]], "relaxed_in": "r²SCAN+rVV10", "starting_structure": "a measured one from the Crystallography Open Database"}, "values": {"filled_shells": {"C 2p": {"electrons_per_atom": 2.8, "centre_eV": -5.11, "lower_mark_eV": -9.2, "upper_mark_eV": -1.5}, "H 1s": {"electrons_per_atom": 0.7, "centre_eV": -5.51, "lower_mark_eV": -9.6, "upper_mark_eV": -2.5}, "O 2p": {"electrons_per_atom": 4.3, "centre_eV": -4.42, "lower_mark_eV": -8.4, "upper_mark_eV": -1.0}, "N 2p": {"electrons_per_atom": 3.4, "centre_eV": -3.81, "lower_mark_eV": -8.9, "upper_mark_eV": -0.1}}, "shares_within_0.3_eV_of_the_valence_band_top_percent": {"C 2p": 48, "N 2p": 22, "O 2p": 17, "H 1s": 10, "the rest": 4}, "shares_within_0.3_eV_of_the_conduction_band_bottom_percent": {"C 2p": 88, "H 1s": 2, "O 2p": 1, "the rest": 9}, "shares_of_the_highest_filled_state_percent": {"C 2p": 48, "N 2p": 23, "O 2p": 15, "H 1s": 11, "the rest": 3}, "shares_of_the_lowest_empty_state_percent": {"C 2p": 87, "H 1s": 3, "O 2p": 1, "the rest": 9}}, "ground_state": {"method": "r²SCAN+rVV10", "program": "our DFT code", "energy_above_hull_meV_per_atom": 189, "magnetic_order": "none"}, "notes_on_the_results": {"notes": ["The remaining notes are on the crystal's structure and ground state.", "Its volume ends 5% smaller than in the measured structure from which it began. The calculation leaves out thermal and zero-point expansion."]}, "run_times": {"this_property": ["Our DFT code, r²SCAN+rVV10 single point with density of states (62 atoms, 48 k-points, 432-point k-mesh for the density of states): 4.1 min on 16 vCPUs (AMD EPYC)."]}}